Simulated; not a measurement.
{"formula": "YAg2Zn4", "space_group": "I4/mmm", "property": "orbital make-up of the electronic states", "method": {"name": "r²SCAN, with Löwdin's projections of the states", "program": "our DFT code", "known_error": "In our tests on 61 crystals, our DFT code and VASP agreed within 0.05 eV on a centre and 1 point on a share nine times in ten, but another choice of orbitals often changes a share by 10 to 60% of itself, and typically moves a centre by 0.1 eV, or by 0.3 for an early metal's d and 0.7 for a metal's p."}, "notes": ["Our DFT code projects the states on free atoms' orbitals, made orthogonal by Löwdin's method, and our own script averages over energy, so counts and shares are approximate.", "A shell's centre is the mean energy of the middle 80% of its filled states, over all its element's atoms, and its marks are the means around their 10% and 90% points. Its count includes its share of the bonds, so a formally empty shell has one too.", "In our tests against measurement (in arXiv:1505.05245 and arXiv:2007.11150), r²SCAN put the d states of Zn and Cd 1.6 to 3.2 eV too high.", "Energies are from the Fermi level, and states are counted down to −12 eV, or −17 for Y 4d and Zn 3d. A shell may have gaps between its marks, so its centre is a mean and needn't be a level. Weight in a distant band can pull a mark far out, and the centre too.", "Densities of states are of both spins, and are converged to about 5%, except beside narrow peaks and in dips. Those at the Fermi level are averaged over about 0.1 eV, so beside a steep edge they take in its tail.", "The d shell of Y is wide enough to take in part of the neighbours' states, so its weight in the filled states and at the Fermi level can be too high."], "caution": "Some of these results are doubtful; see the notes after them.", "values": {"filled_shells": {"Y 4d": {"electrons_per_atom": 2.8, "centre_eV": -2.39, "lower_mark_eV": -6.7, "upper_mark_eV": -0.4}, "Ag 4d": {"electrons_per_atom": 9.8, "centre_eV": -5.23, "lower_mark_eV": -6.6, "upper_mark_eV": -4.0}, "Zn 3d": {"electrons_per_atom": 10.0, "centre_eV": -7.71, "lower_mark_eV": -8.1, "upper_mark_eV": -7.1}}, "states_at_the_fermi_level_per_eV_per_atom": 0.29, "mean_states_per_eV_per_atom_in_ranges_from_the_fermi_level": {"−1.5 to 0 eV": 0.36, "−0.3 to 0 eV": 0.29, "0 to 0.3 eV": 0.31, "0 to 1.5 eV": 0.4}, "shares_at_the_fermi_level_percent": {"Y 4d": 35, "Ag 4d": 4, "Zn 3d": 1, "the rest": 60}, "states_at_the_fermi_level_per_eV_per_atom_of_its_element": {"Y 4d": 0.71, "Ag 4d": 0.045, "Zn 3d": 0.006}}, "structure": {"cell": {"a": 6.688, "c": 5.351}, "sites": [["Y", "2a", 0, 0, 0], ["Ag", "4d", 0, 0.5, 0.25], ["Zn", "8h", 0.3114, 0.3114, 0]], "relaxed_in": "r²SCAN", "starting_structure": "a calculated one from the Alexandria database"}, "ground_state": {"method": "r²SCAN", "program": "our DFT code", "energy_above_hull_meV_per_atom": 46, "magnetic_order": "none"}, "notes_on_the_results": {"notes": ["Within 1.5 eV of the Fermi level the density of states, per eV and atom and averaged over about 0.1 eV, is highest (0.57) at +1.00 eV. Within 1.5 eV of the Fermi level it is lowest (0.28) at −0.30 eV.", "The rest of the states lies in shells that aren't named, such as most elements' outer s, or in no orbital, as between the atoms. At the Fermi level it is so large that the named shells are a poor description. Most metals' empty p shells aren't projected on, so their neighbours' counts and shares take in part of that weight."]}, "run_times": {"this_property": ["Our DFT code, r²SCAN single point with density of states (7 atoms, 9×9×9 k-mesh, 16×16×16 k-mesh for the density of states): 16 s on 16 vCPUs (AMD EPYC)."]}}